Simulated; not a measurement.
{"material": "amorphous Ho₂O₃ on monolayer WSe₂", "family": "amorphous insulators on monolayer channels", "design": {"channel": "WSe2", "host": "Ho", "guest": null, "share": 0.4, "nitrogen": 0}, "what": "one periodic stack of amorphous Ho₂O₃ and monolayer WSe₂, with two interfaces", "formula": "Ho46W12H8O73Se24", "method": "A stack is periodic, with one perfect trigonal prismatic sheet of 12 formula units between the two faces of a film of the insulator. The film was melted and quenched alone by the learned potential PET-MAD, with every mass set to 25 u, and four hydrogens on each face, which extra anions balance (two H₂O in an oxide). Restraints kept it within 21 Å, the anions apart, and each hydrogen on an anion near its face. That potential, with D3's dispersion, laid the sheet on the film and set the stack's height. Then r²SCAN+rVV10 relaxed its atoms for up to about eight steps at Γ, and r²SCAN at one other k-point lined up the sheet and the film's middle by the potentials at their atoms. The insulator's edges are medians over 6 cells of the glass alone, which PET-MAD quenched and r²SCAN relaxed. They are from PBE0 with 1/ε∞ of exact exchange, in one snapshot of PET-MAD's zero-point and 300 K vibrations. The sheet is cut from the 2H crystal, as r²SCAN+rVV10 relaxes that. Its edges are the free sheet's in HSE06, each moved as spin–orbit coupling moves r²SCAN's. The code is our DFT code, but for the crystal, the spin–orbit shifts and the glass's ε∞, which are VASP's.", "check_against_measurements": {"summary": "This method failed its check, against 20 barriers for holes by photoemission on MoS₂ and WS₂ of one or more layers. A change of insulator was 1.31 eV off (root mean square), where 0.5 was allowed and predicting no change gives 1.28. The values were 1.0 eV off, and the worst, one each of TiO₂ and ZnO, 2.5 eV. Three changes of channel on silica were 0.95 eV off, against 0.57. Six conduction edges by internal photoemission were from 0.4 eV too low to 1.4 eV too high. These figures are from before hydrogen was tethered to the anions in the melt. The channel's gap, which the barrier for electrons subtracts, is unchecked, as are the density, the permittivity and the bonds.", "properties": {}}, "known_limit": "Where our DFT code holds a lanthanide's 4f shell in the core, it uses pslibrary's PAW files with an added f projector. That projector was set by agreement with VASP, so a repeat in VASP isn't wholly independent.", "caveats": ["The barriers rest on the dipoles of the film's faces, which the potential and the assumed amount of hydrogen set, and the standard errors leave that out. The potential feels no long-range field, and nothing keeps a film unpolarised. So a stack's barriers are for the film's middle, between faces whose own can differ by 2 eV. An insulator that is grown on a sheet may meet it quite differently, and its screening of the sheet's gap isn't included.", "A stack has a gap if r²SCAN gives it over 0.3 eV at its one k-point. The others are averaged in, and the mean is unsound if they are the majority.", "The learned potential treated Ho as Y. DFT has Ho with its 4f shell in the core, so the edges leave out any 4f levels.", "By our own rule, a cell is partly crystallised if its cations' strongest Bragg peak is over half a perfect crystal's. Glassy ones have 0.15 to 0.4 of it, and some lie between.", "The hybrid's gaps of these glasses can miss those of real films by about 2 eV either way. Silica's is 9.9 eV against a measured 8.9 (Afanas'ev and Stesmans, 2000).", "The quick quench leaves defects in some films, such as molecules of water, or silicon with under four anions."], "this_stack": {"electron_barrier_ev": 2.551, "hole_barrier_ev": 0.93, "r2scan_gap_at_one_k_point_ev": 1.735}, "mean_of_all_stacks": {"electron_barrier_ev": 2.471, "hole_barrier_ev": 1.01, "percent_with_a_gap": 100.0}, "partly_crystallised": false, "strongest_bragg_peak_of_the_cations": 0.311, "closest_pair_across_without_hydrogen": {"atoms": "Se–O", "angstrom": 3.15}, "hydrogens_on_no_anion": 0, "oxygens_with_two_or_more_hydrogens": 0, "quench_ps": 14.4, "structure_from_learned_potential": {"lattice_angstrom": [[11.424, 0.0, 0.0], [-5.712, 9.894, 0.0], [0.0, 0.0, 24.682]], "sites_fractional": [["W", 0.1503, 0.6821, 0.0612], ["Se", 0.8172, 0.3488, 0.9942], ["Se", 0.8164, 0.3482, 0.1292], ["W", 0.3152, 0.0135, 0.0611], ["Se", 0.983, 0.6815, 0.994], ["Se", 0.9835, 0.6823, 0.1284], ["W", 0.1499, 0.1847, 0.061], ["Se", 0.8151, 0.8484, 0.9937], ["Se", 0.8158, 0.8502, 0.1282], ["W", 0.3167, 0.5165, 0.0621], ["Se", 0.9843, 0.1841, 0.9933], ["Se", 0.9828, 0.1821, 0.1287], ["W", 0.482, 0.8479, 0.0607], ["Se", 0.1506, 0.5154, 0.994], ["Se", 0.1497, 0.5159, 0.1292], ["W", 0.4835, 0.3511, 0.0621], ["Se", 0.1482, 0.0145, 0.9947], ["Se", 0.1481, 0.0163, 0.1271], ["W", 0.6493, 0.6818, 0.0616], ["Se", 0.3182, 0.352, 0.9946], ["Se", 0.316, 0.3489, 0.1295], ["W", 0.8172, 0.0169, 0.0605], ["Se", 0.4829, 0.6811, 0.994], ["Se", 0.4836, 0.6834, 0.129], ["W", 0.6501, 0.1829, 0.0614], ["Se", 0.3158, 0.8482, 0.9932], ["Se", 0.3165, 0.8485, 0.1284], ["W", 0.8166, 0.5153, 0.0615], ["Se", 0.4813, 0.1829, 0.9955], ["Se", 0.4813, 0.1814, 0.1283], ["W", 0.981, 0.8474, 0.061], ["Se", 0.6503, 0.5157, 0.9944], ["Se", 0.6508, 0.5161, 0.1295], ["W", 0.9841, 0.3494, 0.0616], ["Se", 0.6495, 0.0161, 0.9934], ["Se", 0.6489, 0.0152, 0.1271], ["O", 0.2322, 0.4704, 0.6257], ["Ho", 0.4896, 0.5552, 0.7875], ["Ho", 0.7724, 0.0802, 0.4203], ["O", 0.8375, 0.9639, 0.7398], ["O", 0.3568, 0.3186, 0.6407], ["O", 0.5274, 0.9339, 0.7177], ["O", 0.7426, 0.1765, 0.7842], ["O", 0.0217, 0.4129, 0.7062], ["O", 0.8631, 0.5527, 0.4755], ["O", 0.7616, 0.1638, 0.6705], ["Ho", 0.2209, 0.4082, 0.7086], ["O", 0.0372, 0.3158, 0.8058], ["Ho", 0.2655, 0.523, 0.4505], ["O", 0.7418, 0.0255, 0.2529], ["O", 0.2497, 0.7742, 0.7109], ["Ho", 0.073, 0.5356, 0.7866], ["Ho", 0.5164, 0.8305, 0.5086], ["O", 0.3714, 0.4418, 0.524], ["O", 0.022, 0.8259, 0.5167], ["Ho", 0.5383, 0.3012, 0.6076], ["Ho", 0.2119, 0.6216, 0.5733], ["Ho", 0.4154, 0.9137, 0.6428], ["O", 0.5169, 0.239, 0.4339], ["O", 0.5282, 0.974, 0.4475], ["Ho", 0.7827, 0.8722, 0.2969], ["Ho", 0.9402, 0.9729, 0.5025], ["O", 0.4318, 0.7282, 0.5906], ["Ho", 0.3375, 0.1828, 0.2676], ["O", 0.561, 0.4774, 0.8595], ["Ho", 0.904, 0.1851, 0.7352], ["Ho", 0.9459, 0.9508, 0.664], ["Ho", 0.7843, 0.543, 0.8166], ["O", 0.5714, 0.034, 0.3442], ["Ho", 0.7683, 0.0573, 0.5925], ["O", 0.2555, 0.9411, 0.4545], ["O", 0.9254, 0.2553, 0.3423], ["Ho", 0.486, 0.7938, 0.3608], ["Ho", 0.605, 0.1818, 0.7262], ["O", 0.9913, 0.0082, 0.3085], ["Ho", 0.5891, 0.1513, 0.5057], ["O", 0.0972, 0.717, 0.3609], ["O", 0.7229, 0.3213, 0.5599], ["Ho", 0.1089, 0.1792, 0.8342], ["Ho", 0.7124, 0.5524, 0.303], ["O", 0.6997, 0.3745, 0.6729], ["Ho", 0.8744, 0.3726, 0.6376], ["O", 0.3134, 0.3117, 0.7754], ["Ho", 0.4527, 0.5445, 0.6054], ["Ho", 0.3998, 0.4671, 0.3337], ["O", 0.2065, 0.9516, 0.2442], ["O", 0.1708, 0.1375, 0.515], ["O", 0.706, 0.8923, 0.376], ["O", 0.5505, 0.0012, 0.5699], ["O", 0.2392, 0.2943, 0.292], ["O", 0.133, 0.4362, 0.5212], ["O", 0.8404, 0.7212, 0.8719], ["Ho", 0.3576, 0.2827, 0.4743], ["Ho", 0.7132, 0.5702, 0.689], ["O", 0.568, 0.7743, 0.804], ["O", 0.1253, 0.9397, 0.6933], ["Ho", 0.1384, 0.2793, 0.5743], ["Ho", 0.6917, 0.7085, 0.4176], ["O", 0.2733, 0.3496, 0.4074], ["Ho", 0.285, 0.1583, 0.7046], ["O", 0.7208, 0.6726, 0.7674], ["Ho", 0.8322, 0.2425, 0.8589], ["O", 0.7308, 0.8762, 0.6361], ["O", 0.9922, 0.5662, 0.5896], ["Ho", 0.0702, 0.7302, 0.6632], ["Ho", 0.7249, 0.1897, 0.297], ["Ho", 0.7225, 0.409, 0.4145], ["O", 0.891, 0.0775, 0.862], ["O", 0.0898, 0.1831, 0.6949], ["O", 0.6095, 0.372, 0.7719], ["O", 0.2752, 0.7095, 0.4916], ["O", 0.4876, 0.6905, 0.4356], ["O", 0.0438, 0.9746, 0.8114], ["O", 0.9058, 0.4575, 0.8444], ["O", 0.9714, 0.0535, 0.5871], ["O", 0.5133, 0.5884, 0.6964], ["O", 0.3619, 0.0728, 0.7751], ["O", 0.2018, 0.7467, 0.8243], ["Ho", 0.9253, 0.3986, 0.5094], ["Ho", 0.0666, 0.8692, 0.3162], ["O", 0.8426, 0.7421, 0.3533], ["O", 0.802, 0.4255, 0.3303], ["O", 0.2783, 0.581, 0.3537], ["O", 0.5591, 0.2026, 0.2547], ["Ho", 0.6344, 0.8227, 0.7117], ["O", 0.6362, 0.5269, 0.6006], ["Ho", 0.8168, 0.8779, 0.8231], ["O", 0.2265, 0.8298, 0.5975], ["Ho", 0.3844, 0.794, 0.7818], ["O", 0.4256, 0.1779, 0.5379], ["O", 0.8836, 0.7314, 0.6413], ["O", 0.9645, 0.0872, 0.4291], ["Ho", 0.4092, 0.0466, 0.3934], ["O", 0.863, 0.7359, 0.2509], ["O", 0.2776, 0.1983, 0.8863], ["O", 0.613, 0.2129, 0.8755], ["Ho", 0.8321, 0.6472, 0.551], ["O", 0.9589, 0.6407, 0.7486], ["O", 0.4415, 0.1183, 0.6619], ["O", 0.264, 0.0663, 0.3416], ["O", 0.7562, 0.7529, 0.5004], ["Ho", 0.0962, 0.7224, 0.4505], ["O", 0.7724, 0.2617, 0.4517], ["Ho", 0.4542, 0.2474, 0.8307], ["O", 0.2988, 0.5729, 0.7717], ["O", 0.603, 0.5017, 0.3856], ["O", 0.749, 0.9984, 0.5046], ["Ho", 0.0504, 0.5032, 0.3479], ["O", 0.9327, 0.2677, 0.578], ["O", 0.0551, 0.5024, 0.4308], ["O", 0.5658, 0.6841, 0.312], ["Ho", 0.2293, 0.9809, 0.5373], ["Ho", 0.146, 0.874, 0.7794], ["Ho", 0.0821, 0.1901, 0.3555], ["O", 0.5128, 0.3993, 0.2782], ["H", 0.1996, 0.9073, 0.2104], ["H", 0.7077, 0.0081, 0.2162], ["H", 0.8781, 0.7415, 0.2124], ["H", 0.5796, 0.2966, 0.2532], ["H", 0.5646, 0.5075, 0.8962], ["H", 0.9047, 0.7451, 0.9008], ["H", 0.2511, 0.1334, 0.9153], ["H", 0.5879, 0.1974, 0.9132]]}, "structure_after_r2scan": {"lattice_angstrom": [[11.424, 0.0, 0.0], [-5.712, 9.894, 0.0], [0.0, 0.0, 24.682]], "sites_fractional": [["W", 0.1406, 0.7455, 0.0588], ["Se", 0.8046, 0.412, 0.9911], ["Se", 0.805, 0.4115, 0.1273], ["W", 0.3048, 0.0774, 0.0591], ["Se", 0.9726, 0.7449, 0.9921], ["Se", 0.9729, 0.7446, 0.126], ["W", 0.1386, 0.2469, 0.0586], ["Se", 0.8049, 0.9109, 0.9909], ["Se", 0.8047, 0.9113, 0.1272], ["W", 0.305, 0.5777, 0.0588], ["Se", 0.9708, 0.2456, 0.9908], ["Se", 0.9716, 0.2454, 0.1266], ["W", 0.4718, 0.9115, 0.0586], ["Se", 0.1385, 0.5782, 0.9908], ["Se", 0.1387, 0.5782, 0.1266], ["W", 0.4707, 0.4118, 0.0593], ["Se", 0.136, 0.077, 0.9925], ["Se", 0.1384, 0.0803, 0.1263], ["W", 0.6388, 0.7454, 0.0591], ["Se", 0.3054, 0.412, 0.9906], ["Se", 0.3045, 0.4117, 0.127], ["W", 0.8056, 0.0777, 0.059], ["Se", 0.472, 0.7446, 0.991], ["Se", 0.4716, 0.7451, 0.1266], ["W", 0.6387, 0.2453, 0.0595], ["Se", 0.3056, 0.9121, 0.9906], ["Se", 0.3068, 0.9117, 0.1266], ["W", 0.8044, 0.5773, 0.0592], ["Se", 0.4713, 0.2452, 0.9919], ["Se", 0.4706, 0.2446, 0.127], ["W", 0.9702, 0.9111, 0.0594], ["Se", 0.6382, 0.5783, 0.9919], ["Se", 0.6379, 0.5782, 0.127], ["W", 0.9712, 0.4121, 0.0589], ["Se", 0.6394, 0.0785, 0.9915], ["Se", 0.6387, 0.0779, 0.1266], ["O", 0.2359, 0.449, 0.6255], ["Ho", 0.4961, 0.5339, 0.7831], ["Ho", 0.7743, 0.0607, 0.4242], ["O", 0.834, 0.9408, 0.7374], ["O", 0.3538, 0.2957, 0.6401], ["O", 0.5296, 0.9128, 0.7159], ["O", 0.7432, 0.1619, 0.7836], ["O", 0.024, 0.3851, 0.7048], ["O", 0.8627, 0.5332, 0.4779], ["O", 0.7639, 0.146, 0.6708], ["Ho", 0.2211, 0.3835, 0.7083], ["O", 0.0368, 0.2995, 0.8046], ["Ho", 0.2709, 0.5054, 0.453], ["O", 0.7511, 0.0118, 0.2563], ["O", 0.2512, 0.7563, 0.7091], ["Ho", 0.0734, 0.5148, 0.7832], ["Ho", 0.5248, 0.8101, 0.5123], ["O", 0.3706, 0.4184, 0.525], ["O", 0.0263, 0.8102, 0.517], ["Ho", 0.5427, 0.2828, 0.6074], ["Ho", 0.2171, 0.6024, 0.5745], ["Ho", 0.418, 0.896, 0.6423], ["O", 0.5195, 0.2161, 0.435], ["O", 0.5334, 0.9494, 0.4501], ["Ho", 0.7866, 0.8558, 0.3041], ["Ho", 0.945, 0.9587, 0.5061], ["O", 0.4355, 0.7067, 0.593], ["Ho", 0.3429, 0.1635, 0.2732], ["O", 0.5651, 0.4601, 0.8565], ["Ho", 0.9001, 0.162, 0.7358], ["Ho", 0.9488, 0.9316, 0.6655], ["Ho", 0.7854, 0.5201, 0.8143], ["O", 0.5837, 0.0169, 0.3488], ["Ho", 0.7738, 0.0435, 0.5938], ["O", 0.2641, 0.9223, 0.4579], ["O", 0.9301, 0.2427, 0.3453], ["Ho", 0.4926, 0.7736, 0.3674], ["Ho", 0.6084, 0.1659, 0.7246], ["O", 0.9929, 0.9917, 0.3194], ["Ho", 0.5909, 0.1293, 0.5078], ["O", 0.0989, 0.7006, 0.365], ["O", 0.7241, 0.2953, 0.5618], ["Ho", 0.108, 0.1521, 0.8188], ["Ho", 0.7176, 0.5374, 0.3084], ["O", 0.7026, 0.3541, 0.672], ["Ho", 0.879, 0.3542, 0.6385], ["O", 0.3274, 0.2996, 0.7719], ["Ho", 0.4545, 0.5219, 0.6061], ["Ho", 0.406, 0.4485, 0.3384], ["O", 0.184, 0.951, 0.2417], ["O", 0.1753, 0.1187, 0.5157], ["O", 0.7106, 0.871, 0.3826], ["O", 0.5552, 0.9799, 0.571], ["O", 0.2456, 0.2722, 0.2981], ["O", 0.1358, 0.4198, 0.5219], ["O", 0.8327, 0.6939, 0.8711], ["Ho", 0.3603, 0.261, 0.4757], ["Ho", 0.7209, 0.5513, 0.6878], ["O", 0.5701, 0.7506, 0.7994], ["O", 0.1321, 0.922, 0.69], ["Ho", 0.145, 0.2661, 0.5717], ["Ho", 0.6971, 0.6886, 0.4221], ["O", 0.2773, 0.3308, 0.4104], ["Ho", 0.2907, 0.1393, 0.7036], ["O", 0.727, 0.6518, 0.765], ["Ho", 0.8423, 0.2278, 0.8555], ["O", 0.7384, 0.8621, 0.634], ["O", 0.996, 0.5468, 0.5897], ["Ho", 0.0735, 0.7129, 0.6607], ["Ho", 0.7298, 0.173, 0.3012], ["Ho", 0.7251, 0.3879, 0.4174], ["O", 0.8946, 0.0581, 0.8521], ["O", 0.0931, 0.1551, 0.7125], ["O", 0.6112, 0.3542, 0.7692], ["O", 0.2829, 0.6903, 0.4938], ["O", 0.4934, 0.6678, 0.4398], ["O", 0.0402, 0.9389, 0.808], ["O", 0.9121, 0.4417, 0.8424], ["O", 0.982, 0.0435, 0.5908], ["O", 0.5235, 0.5696, 0.6938], ["O", 0.362, 0.0569, 0.7739], ["O", 0.2054, 0.7244, 0.8203], ["Ho", 0.9274, 0.3815, 0.5116], ["Ho", 0.0694, 0.8548, 0.3199], ["O", 0.8466, 0.7261, 0.3577], ["O", 0.8051, 0.4091, 0.3343], ["O", 0.2835, 0.5641, 0.3585], ["O", 0.5641, 0.1858, 0.2584], ["Ho", 0.6344, 0.8009, 0.7079], ["O", 0.6399, 0.5064, 0.6001], ["Ho", 0.8166, 0.8516, 0.8186], ["O", 0.2302, 0.8093, 0.5963], ["Ho", 0.3854, 0.7657, 0.7777], ["O", 0.4295, 0.1584, 0.5385], ["O", 0.8879, 0.7161, 0.6408], ["O", 0.9697, 0.0772, 0.4343], ["Ho", 0.4173, 0.0234, 0.3968], ["O", 0.8642, 0.7245, 0.256], ["O", 0.269, 0.1835, 0.8782], ["O", 0.6253, 0.2179, 0.8746], ["Ho", 0.836, 0.6324, 0.5519], ["O", 0.9583, 0.6128, 0.7437], ["O", 0.4459, 0.0999, 0.6607], ["O", 0.275, 0.0339, 0.3416], ["O", 0.7611, 0.7393, 0.504], ["Ho", 0.1031, 0.7055, 0.4542], ["O", 0.7747, 0.2422, 0.4544], ["Ho", 0.456, 0.2334, 0.828], ["O", 0.3014, 0.5498, 0.7673], ["O", 0.6079, 0.4833, 0.3892], ["O", 0.7547, 0.9816, 0.5074], ["Ho", 0.0567, 0.4915, 0.352], ["O", 0.9386, 0.2523, 0.5792], ["O", 0.0595, 0.4885, 0.4341], ["O", 0.5721, 0.6663, 0.3179], ["Ho", 0.2326, 0.9631, 0.5388], ["Ho", 0.1562, 0.8551, 0.7753], ["Ho", 0.0825, 0.18, 0.3604], ["O", 0.5189, 0.3835, 0.2828], ["H", 0.1361, 0.9256, 0.2077], ["H", 0.6917, 0.9778, 0.2253], ["H", 0.8793, 0.7285, 0.2174], ["H", 0.5826, 0.2797, 0.2596], ["H", 0.5745, 0.5018, 0.8913], ["H", 0.9161, 0.7309, 0.8913], ["H", 0.2363, 0.1092, 0.9034], ["H", 0.628, 0.2523, 0.9106]]}, "definitions": "The barrier for holes is the channel's valence edge less the insulator's, and that for electrons is the insulator's conduction edge less the channel's. By our own rule, the glass's valence edge passes over one filled level for every 20 anions, which in oxides usually puts it 0.2 to 0.7 eV under the highest, and with nitrogen can put it further. Its conduction edge passes over up to as many empty levels that are spread over fewer than ten atoms.", "run_times": ["r²SCAN and HSE06 on the channel in our DFT code, 2 runs (3 to 12 atoms): 24 to 45 s each on 16 vCPUs (AMD EPYC, Intel Xeon).", "melt, quench and vibrations of the glass with PET-MAD, 6 runs (95 atoms): 888 to 1,069 s each on 4 vCPUs (Intel Xeon).", "r²SCAN relaxation of the glass in our DFT code, 6 runs (95 atoms): 86 to 418 s each on 16 vCPUs (AMD EPYC).", "levels of the glass in our DFT code, once with HSE06 and twice with dielectric-dependent PBE0, 6 runs (95 atoms): 182 to 625 s each on 16 vCPUs (AMD EPYC, Intel Xeon).", "melt and quench of the film with PET-MAD, 16 runs (127 atoms): 2,087 to 2,541 s each on 4 vCPUs (AMD EPYC).", "relaxation of the sheet on the film with PET-MAD and D3, 16 runs (163 atoms): 475 to 734 s each on 4 vCPUs (AMD EPYC).", "r²SCAN+rVV10 relaxation of the stack in our DFT code, 16 runs (163 atoms): 100 to 213 s each on 16 vCPUs (AMD EPYC, Intel Xeon)."]}